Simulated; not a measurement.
{"title": "SiH₃* → SiH₃(g), at a surface C atom on otherwise H-covered diamond(111)", "sort": "desorption of a radical", "process": "epitaxy on diamond from the vapour, or its doping, pretreatment or contamination", "equation": "SiH₃* → SiH₃(g)", "surface": "H-covered diamond(111): unreconstructed. Each dangling bond bears H, except at the reacting site. The site is two neighbouring top atoms (C and C), of which the first bears SiH₃ and the second H. The step takes place at the first of those two atoms. In the equation, * marks a group on the surface.", "series": [{"series": "desorption of a radical, as the reaction changes (crystal: diamond; face: (111); cover of the other sites: H; other atom's group: H; at a surface C atom)", "what_changes": "the reaction", "here": "SiH₃* → SiH₃(g)"}, {"series": "desorption of a radical, as the face changes (reaction: SiH₃* → SiH₃(g); crystal: diamond; cover of the other sites: H; other atom's group: H; at a surface C atom)", "what_changes": "the face", "here": "(111)"}], "method": {"slab": "The slab has 6 atomic layers, and was built at the bulk's r²SCAN+rVV10 lattice constants. Its lowest two layers are held, as is the underside's ending of H. The top's reconstruction and cover were chosen, and weren't tested against others. For this record DFT relaxed all but the 48 held atoms of the slab's 131 (SiC₉₆H₃₄), in a periodic cell of 10.06 by 10.06 Å at 120° (0.88 nm²) that is 20 Å high.", "dft": "Plane-wave PAW DFT in our DFT code, with a cutoff of 510 eV (around which the plane waves fade out), a 2×2 mesh of k-points shifted from Γ by 0.5 and 0.5 of a step, Gaussian smearing of 0.02 eV and a dipole correction. Each gas is one molecule in a box, at the same cutoff. Structures were converged on r²SCAN+rVV10's own forces, to 0.03 eV/Å unless a doubt says otherwise, by our optimiser, in which a learned potential only chooses the next point. Each energy is then a single point with a search for lower electronic states, magnetic ones included. The values in HSE06-D3(BJ), rev-vdW-DF2, RPBE and ωB97M-V are such single points on r²SCAN+rVV10's structures, and not those methods' own minima or saddles. RPBE has no dispersion term, so can put a state that dispersion binds, as it does a large adsorbed molecule, far too high.", "search": "Where a state's sites or forms were searched, that was done with the potential PET-MAD (PET-MAD-S 1.6, learned from r²SCAN without spin), with D3(BJ) added. DFT relaxed the lowest few, and its lowest is given, passing over any that were seen to have split or swapped atoms. A lower form may exist."}, "known_errors": ["Too few measurements were found to check this sort of step. Against the measured barrier to methyl's desorption from GaAs(001), whose face and coverage needn't be ours, r²SCAN+rVV10 was 0.37 eV too low (19% of its size). On the same structures the error was 0.26 eV (13%) in HSE06-D3(BJ), 0.36 eV (18%) in rev-vdW-DF2, 0.74 eV (38%) in RPBE.", "On our structures, mostly of non-metals, VASP's single points repeated 133 of r²SCAN+rVV10's barriers to 0.008 eV on average (1% of their mean size), and 159 reaction energies to 0.012 eV (1%). A finer k-mesh moved such values by under 0.01 eV on average (under 1%), and by 0.17 eV at most.", "Energies are electronic ones, extrapolated to no smearing, with no zero-point, thermal or entropy terms and no spin–orbit coupling. They hold for this slab and coverage, and the slab's size wasn't varied for this case."], "values": [{"quantity": "desorption energy", "definition": "The energy that it takes to break the C–Si bond and carry the radical to the gas, with the surface relaxed before and after. No path between the two was calculated.", "eV": {"r²SCAN+rVV10": 3.01, "HSE06-D3(BJ)": 3.29, "rev-vdW-DF2": 3.13, "RPBE": 2.32, "ωB97M-V": 3.53}, "agreement": "The slab's 4 methods with dispersion agree on the sign, and span 0.52 eV, or 17% of r²SCAN+rVV10's value. RPBE, without dispersion, has the same sign as r²SCAN+rVV10."}], "states": {"about": "All of these are r²SCAN+rVV10's, unless a key names another method. An atom's number is its place in the cell, and a bonded neighbour is any atom within about 1.3 times the sum of the covalent radii, which at a saddle can be a mere contact. Atoms' moments are Hirshfeld's. A slab's gap and edges are those of the whole thin slab at its k-points, surface states and underside included, so they aren't the material's own. Those points omit Γ, so they can overstate even the slab's gap, and serve only to compare states. Where a molecule has no bound empty level, its LUMO is a state of its box. The dipole is the whole cell's, and is positive where its positive end is on top.", "each": [{"state": "the surface before", "formula": "SiC₉₆H₃₄", "forms_relaxed_by_dft": 2, "bonded_neighbours_Å": {"C6": "C23 1.55, C22 1.55, C18 1.55, Si128 1.96", "Si128": "H131 1.48, H129 1.48, H130 1.48, C6 1.96"}, "bader_charges_e": {"C6": -0.68, "Si128": 2.74}, "gap_eV": {"r²SCAN+rVV10": 3.42, "HSE06-D3(BJ)": 3.82}, "band_edges_from_the_vacuum_eV": {"r²SCAN+rVV10": {"highest_filled": -4.24, "lowest_empty": -0.81}, "HSE06-D3(BJ)": {"highest_filled": -4.69, "lowest_empty": -0.86}}, "dipole_e_Å": -0.19, "positions_Å": "C6 2.52 2.90 11.76; C18 2.52 1.45 11.22; C22 1.26 3.63 11.22; C23 3.78 3.63 11.22; Si128 2.52 2.90 13.72; H129 2.58 4.26 14.30; H130 1.31 2.28 14.30; H131 3.66 2.17 14.30"}, {"state": "the surface after", "formula": "C₉₆H₃₁", "forms_relaxed_by_dft": 2, "bonded_neighbours_Å": {"C6": "C18 1.50, C22 1.50, C23 1.50"}, "bader_charges_e": {"C6": -0.09}, "moments_muB": {"cell": 1.0, "C6": 0.59}, "gap_eV": {"r²SCAN+rVV10": 2.29, "HSE06-D3(BJ)": 3.02}, "band_edges_from_the_vacuum_eV": {"r²SCAN+rVV10": {"highest_filled": -4.1, "lowest_empty": -1.81}, "HSE06-D3(BJ)": {"highest_filled": -4.5, "lowest_empty": -1.48}}, "dipole_e_Å": -0.12, "positions_Å": "C6 2.52 2.90 11.58; C18 2.52 1.46 11.21; C22 1.26 3.63 11.21; C23 3.77 3.63 11.21"}, {"state": "SiH₃ in the gas", "formula": "SiH₃", "bonded_neighbours_Å": {"Si1": "H4 1.48, H2 1.48, H3 1.48"}, "bader_charges_e": {"Si1": 2.07}, "moments_muB": {"molecule": 1.0, "Si1": 0.86}, "homo_lumo_gap_eV": {"r²SCAN+rVV10": 2.72, "HSE06-D3(BJ)": 3.07}}]}, "run_times": ["relaxations with the learned potential PET-MAD and D3(BJ), 2 runs (127 to 131 atoms): 31 to 55 s each on 8 vCPUs (AMD EPYC, Intel Xeon).", "r²SCAN+rVV10 relaxation in our DFT code, with the learned potential PET-MAD choosing the steps, 4 runs (127 to 131 atoms): 60 to 82 s each on 16 vCPUs (AMD EPYC, Intel Xeon).", "r²SCAN+rVV10 single point in our DFT code, with a search for lower electronic states, 4 runs (127 to 131 atoms): 58 to 71 s each on 16 vCPUs (AMD EPYC, AMD EPYC 9755).", "rev-vdW-DF2 single point in our DFT code, with a search for lower electronic states, 2 runs (127 to 131 atoms): 38 to 51 s each on 16 vCPUs (AMD EPYC).", "RPBE single point in our DFT code, with a search for lower electronic states, 2 runs (127 to 131 atoms): 23 to 32 s each on 16 vCPUs (AMD EPYC).", "HSE06-D3(BJ) single point in our DFT code, with a search for lower electronic states (131 atoms): 234 s on 16 vCPUs (AMD EPYC).", "ωB97M-V single point in our DFT code, with a search for lower electronic states (131 atoms): 693 s on 16 vCPUs (AMD EPYC).", "HSE06-D3(BJ) single point in our DFT code, with a search for lower electronic states (127 atoms): 18 s on one H200.", "ωB97M-V single point in our DFT code, with a search for lower electronic states (127 atoms): 31 s on one H200.", "r²SCAN+rVV10 relaxation of a molecule in our DFT code, with the learned potential PET-MAD choosing the steps (4 atoms): 36 s on 8 vCPUs (AMD EPYC).", "r²SCAN+rVV10 single point of a molecule in our DFT code, with a search for lower electronic states (4 atoms): 18 s on 8 vCPUs (AMD EPYC).", "rev-vdW-DF2 single point of a molecule in our DFT code, with a search for lower electronic states (4 atoms): 13 s on 8 vCPUs (AMD EPYC).", "RPBE single point of a molecule in our DFT code, with a search for lower electronic states (4 atoms): 8 s on 8 vCPUs (AMD EPYC).", "HSE06-D3(BJ) single point of a molecule in our DFT code, with a search for lower electronic states (4 atoms): 10 s on 8 vCPUs (AMD EPYC).", "ωB97M-V single point of a molecule in our DFT code, with a search for lower electronic states (4 atoms): 64 s on 8 vCPUs (AMD EPYC)."]}